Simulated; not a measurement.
{"formula": "SrAuIn4", "space_group": "Pmma", "property": "orbital make-up of the electronic states", "method": {"name": "r²SCAN, with Löwdin's projections of the states", "program": "our DFT code", "known_error": "In our tests on 61 crystals, our DFT code and VASP agreed within 0.05 eV on a centre and 1 point on a share nine times in ten, but another choice of orbitals often changes a share by 10 to 60% of itself, and typically moves a centre by 0.1 eV, or by 0.3 for an early metal's d and 0.7 for a metal's p."}, "notes": ["Our DFT code projects the states on free atoms' orbitals, made orthogonal by Löwdin's method, and our own script averages over energy, so counts and shares are approximate.", "A shell's centre is the mean energy of the middle 80% of its filled states, over all its element's atoms, and its marks are the means around their 10% and 90% points. Its count includes its share of the bonds, so a formally empty shell has one too.", "Energies are from the Fermi level, and states are counted down to −12 eV, or −17 for In 5s and In 5p. A shell may have gaps between its marks, so its centre is a mean and needn't be a level. Weight in a distant band can pull a mark far out, and the centre too.", "Densities of states are of both spins, and are converged to about 5%, except beside narrow peaks and in dips. Those at the Fermi level are averaged over about 0.1 eV, so beside a steep edge they take in its tail.", "The rest of the states lies in shells that aren't named, such as most elements' outer s, or in no orbital, as between the atoms. Most metals' empty p shells aren't projected on, so their neighbours' counts and shares take in part of that weight.", "The empty d shell of Sr is projected on for the shares, and not for the counts.", "The d shell of Sr is wide enough to take in part of the neighbours' states, so its weight at the Fermi level can be too high.", "These states are calculated without spin–orbit coupling, which would split Au 5d and In 5p."], "values": {"filled_shells": {"Au 5d": {"electrons_per_atom": 9.6, "centre_eV": -5.16, "lower_mark_eV": -6.0, "upper_mark_eV": -4.0}, "In 5s": {"electrons_per_atom": 1.3, "centre_eV": -5.27, "lower_mark_eV": -8.4, "upper_mark_eV": -1.3}, "In 5p": {"electrons_per_atom": 2.1, "centre_eV": -3.16, "lower_mark_eV": -7.3, "upper_mark_eV": -0.6}}, "states_at_the_fermi_level_per_eV_per_atom": 0.42, "mean_states_per_eV_per_atom_in_ranges_from_the_fermi_level": {"−1.5 to 0 eV": 0.38, "−0.3 to 0 eV": 0.4, "0 to 0.3 eV": 0.43, "0 to 1.5 eV": 0.46}, "shares_at_the_fermi_level_percent": {"In 5p": 56, "In 5s": 20, "Sr 4d": 14, "Au 5d": 3, "the rest": 7}, "states_at_the_fermi_level_per_eV_per_atom_of_its_element": {"Sr 4d": 0.35, "Au 5d": 0.087, "In 5s": 0.12, "In 5p": 0.35}}, "structure": {"cell": {"a": 8.138, "b": 4.633, "c": 8.369}, "sites": [["Sr", "2e", 0.25, 0, 0.3784], ["Au", "2e", 0.25, 0, 0.7542], ["In", "2a", 0, 0, 0], ["In", "2f", 0.25, 0.5, 0.0687], ["In", "4j", 0.0584, 0.5, 0.6862]], "relaxed_in": "r²SCAN", "starting_structure": "a calculated one from the Alexandria database"}, "ground_state": {"method": "r²SCAN", "program": "our DFT code", "energy_above_hull_meV_per_atom": 91, "magnetic_order": "none"}, "notes_on_the_results": {"notes": ["Within 1.5 eV of the Fermi level the density of states, per eV and atom and averaged over about 0.1 eV, is highest (0.53) at +0.80 eV. Within 1.5 eV of the Fermi level it is lowest (0.32) at −0.95 eV.", "The remaining notes are on the crystal's structure and ground state.", "Another structure of this formula, one from Alexandria in space group Cmcm, lies 79 meV per atom below the crystal."]}, "run_times": {"this_property": ["Our DFT code, r²SCAN single point with density of states, 2 runs (12 atoms, 200 k-points, 896-point k-mesh for the density of states): 22 to 66 s each on 16 vCPUs.", "Of these, the runs added for the analysis of the shells (methods run: r²SCAN) used 18 vCPU-minutes.", "Of these, the runs added for the analysis of the Fermi level (methods run: r²SCAN) used 5.9 vCPU-minutes.", "A calculation may also rest on runs that weren't added for it."]}}